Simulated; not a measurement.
{"formula": "CaFe2Si2B", "space_group": "P4/mmm", "property": "orbital make-up of the electronic states", "method": {"name": "r²SCAN, with Löwdin's projections of the states", "program": "our DFT code", "known_error": "In our tests on 61 crystals, our DFT code and VASP agreed within 0.05 eV on a centre and 1 point on a share nine times in ten, but another choice of orbitals often changes a share by 10 to 60% of itself, and typically moves a centre by 0.1 eV, or by 0.3 for an early metal's d and 0.7 for a metal's p."}, "notes": ["Our DFT code projects the states on free atoms' orbitals, made orthogonal by Löwdin's method, and our own script averages over energy, so counts and shares are approximate.", "A shell's centre is the mean energy of the middle 80% of its filled states, over all its element's atoms, and its marks are the means around their 10% and 90% points. Its count includes its share of the bonds, so a formally empty shell has one too.", "Energies are from the Fermi level, and states are counted down to −12 eV, or −17 for Si 3p and B 2p. A shell may have gaps between its marks, so its centre is a mean and needn't be a level. Weight in a distant band can pull a mark far out, and the centre too.", "Densities of states are of both spins, and are converged to about 5%, except beside narrow peaks and in dips. Those at the Fermi level are averaged over about 0.1 eV, so beside a steep edge they take in its tail.", "The rest of the states lies in shells that aren't named, such as most elements' outer s, or in no orbital, as between the atoms. Most metals' empty p shells aren't projected on, so their neighbours' counts and shares take in part of that weight.", "The empty d shell of Ca is projected on for the shares, and not for the counts.", "The d shell of Ca is wide enough to take in part of the neighbours' states, so its weight at the Fermi level can be too high.", "The remaining notes are on the crystal's structure and ground state.", "r²SCAN puts the magnetic metals Cr, Fe and Co too low in energy beside many of their compounds, so one that has been made can seem unstable, most of all where that element is among its competing phases.", "r²SCAN can give a metal moments that are too large, or that the real one lacks, and can choose the wrong order."], "values": {"filled_shells": {"Fe 3d": {"electrons_per_atom": 6.9, "centre_eV": -2.71, "lower_mark_eV": -5.0, "upper_mark_eV": -0.8}, "Si 3p": {"electrons_per_atom": 3.1, "centre_eV": -3.56, "lower_mark_eV": -7.7, "upper_mark_eV": -1.1}, "B 2p": {"electrons_per_atom": 2.6, "centre_eV": -3.95, "lower_mark_eV": -6.8, "upper_mark_eV": -1.7}}, "states_at_the_fermi_level_per_eV_per_atom": 0.32, "mean_states_per_eV_per_atom_in_ranges_from_the_fermi_level": {"−1.5 to 0 eV": 0.55, "−0.3 to 0 eV": 0.34, "0 to 0.3 eV": 0.27, "0 to 1.5 eV": 0.42}, "shares_at_the_fermi_level_percent": {"Fe 3d": 56, "Si 3p": 21, "Ca 3d": 11, "B 2p": 4, "the rest": 9}, "states_at_the_fermi_level_per_eV_per_atom_of_its_element": {"Ca 3d": 0.21, "Fe 3d": 0.53, "Si 3p": 0.2, "B 2p": 0.077}}, "structure": {"cell": {"a": 3.973, "c": 5.231}, "sites": [["Ca", "1a", 0, 0, 0], ["Fe", "2e", 0, 0.5, 0.5], ["Si", "2h", 0.5, 0.5, 0.2397], ["B", "1b", 0, 0, 0.5]], "relaxed_in": "r²SCAN", "starting_structure": "a calculated one from the Alexandria database"}, "ground_state": {"method": "r²SCAN", "program": "our DFT code", "energy_above_hull_meV_per_atom": 100, "magnetic_order": "antiferromagnetic"}, "notes_on_the_results": {"notes": ["Within 1.5 eV of the Fermi level the density of states, per eV and atom and averaged over about 0.1 eV, is highest (0.88) at −1.10 eV. It stays above half of that from −1.53 to −0.48 eV, which reaches beyond those 1.5 eV. Within 1.5 eV of the Fermi level it is lowest (0.24) at +0.30 eV."]}, "run_times": {"this_property": ["Our DFT code, r²SCAN single point with density of states, 2 runs (12 atoms, 324 k-points, 2,023-point k-mesh for the density of states, spin-polarised): 26 to 32 s each on 16 vCPUs (AMD EPYC).", "Of these, the runs added for the analysis of the shells (methods run: r²SCAN) used 8.5 vCPU-minutes.", "Of these, the runs added for the analysis of the Fermi level (methods run: r²SCAN) used 6.9 vCPU-minutes.", "A calculation may also rest on runs that weren't added for it."]}}